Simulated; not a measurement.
{"formula": "AgMnPuO6", "space_group": "P-31c", "property": "band gap", "method": {"name": "HSE06, without phonons or spin–orbit coupling", "program": "dft", "known_error": "We have no test on such magnets, and in our tests on four magnetic dioxides of actinides HSE06 missed the measured gap by 0.3 eV on average."}, "notes": ["The least direct gap is taken within one spin.", "HSE06's band edges were sought on its k-mesh, at points where the ground state's bands lie at or near their edges, and where its own levels pointed to a narrower gap. So a place that symmetry doesn't fix is usually taken from those bands, and is only rough.", "HSE06 can hold up moments and open a false gap in a compound that is really a metal, as many with one d electron or a mixed valence are.", "HSE06 with spin–orbit coupling isn't set up here for magnets.", "Spin–orbit coupling, which is left out, splits a partly filled f shell, and may change this gap markedly.", "Coordinates of k are in the reciprocal axes of the conventional cell.", "The remaining notes are on the crystal's structure and ground state.", "A partly filled 5f shell has several states in r²SCAN, and a calculation can end in one that is up to 0.1 eV per atom above the lowest, with another gap and another ranking of the magnetic orders.", "r²SCAN puts the filled 5f levels of plutonium too high and the empty ones too low, so the real gap may be much wider than r²SCAN's, as it was by 1.5 to 2 eV in our tests of three dioxides.", "r²SCAN can choose the wrong magnetic order, or give one to a crystal that really has none."], "caution": "The crystal's structure or ground state is in some doubt; see the notes after the results.", "structure": {"cell": {"a": 5.194, "c": 9.823}, "sites": [["Ag", "2b", 0, 0, 0], ["Mn", "2c", "1/3", "2/3", 0.25], ["Pu", "2d", "2/3", "1/3", 0.25], ["O", "12i", 0.0167, 0.3726, 0.1442]], "relaxed_in": "r²SCAN", "starting_structure": "a calculated one from the Alexandria database"}, "values": {"band_gap_eV": 1.21, "gap_type": "indirect, but nearly direct", "valence_top_at": "Γ", "conduction_bottom_at": "near k = (0.1, 0.03, 0)", "least_direct_gap_eV": 1.23, "least_direct_gap_at": "Γ", "band_gap_with_spin_orbit_eV": null}, "ground_state": {"method": "r²SCAN", "program": "dft", "energy_above_hull_meV_per_atom": 96, "band_gap_eV": 0.32, "band_gap_with_spin_orbit_eV": 0.0, "magnetic_order": "ferromagnetic"}, "notes_on_the_results": {"notes": ["At their nearest, the two edges' k-points lie 0.17 Å⁻¹ apart.", "Both edges belong to the majority spin.", "The remaining notes are on the crystal's structure and ground state.", "The ground state's moments on plutonium are the spins alone, without the orbital moments that spin–orbit coupling brings. The real moments on plutonium, and their order, may be quite different, or they may vanish."]}, "run_times": {"this_property": ["HSE06 single point with band energies, 2 runs (18 atoms, 48 k-points, bands at 3 k-points, spin-polarised): 2.1 to 7.9 min each on 16 vCPUs.", "PBEsol+U single point, 2 runs (18 atoms, 12 k-points, spin-polarised): 23 to 28 s each on 4 vCPUs (Intel Xeon).", "PBEsol+U search for the lowest filling of the orbitals (18 atoms, 12 k-points, spin-polarised, light settings): 5.3 min on 4 vCPUs (Intel Xeon).", "Together these used 3.1 vCPU-hours."]}}